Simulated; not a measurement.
{"formula": "K3CdB5O10", "space_group": "P2_1/c", "property": "effective masses", "method": {"name": "r²SCAN without spin–orbit coupling or phonons, as the bare bands' conductivity masses, averaged over each edge's carriers at 300 K", "program": "The DFT code and BoltzTraP2 26.3.1", "known_error": "We have no test on bands as narrow as its holes', whose masses depend strongly on the functional, and whose real carriers often hop as small polarons, while in our tests the electrons' masses of 12 semiconductors were 8% off HSE06's."}, "notes": ["A carrier's mass is the harmonic mean over directions.", "The distance to the next band is the least at one k-point, among the states within 0.1 eV of the edge.", "A density-of-states mass gives the effective density of states at 300 K, and can lie under the conductivity mass where a band isn't parabolic.", "Coordinates of k are in the reciprocal axes of the conventional cell.", "The remaining notes are on the crystal's structure and ground state.", "The gap in r²SCAN is typically 20 to 30% too narrow, by our tests."], "values": {"electron_mass_mₑ": 0.61, "electron_masses_by_direction_mₑ": {"along c": 0.54, "normal to the bc plane": 0.63, "along b": 0.65}, "electron_density_of_states_mass_mₑ": 0.6, "effective_density_of_conduction_states_at_300_K_per_cm3": 1.2e+19, "conduction_bottom_at": "Γ", "distance_to_the_next_conduction_band_eV": 0.15, "hole_mass_mₑ": 13, "hole_masses_by_direction_mₑ": {"normal to the ab plane": 7.3, "along a": 16, "along b": 35}, "hole_density_of_states_mass_mₑ": 9.6, "effective_density_of_valence_states_at_300_K_per_cm3": 7.4e+20, "valence_top_at": "near k = (0.33, 0, −0.4)", "distance_to_the_next_valence_band_eV": 0.0}, "structure": {"cell": {"a": 7.563, "b": 18.825, "c": 8.364, "beta": 120.75}, "sites": [["K", "4e", 0.1064, 0.0778, 0.132], ["K", "4e", 0.1334, 0.0636, 0.6959], ["K", "4e", 0.3076, 0.7471, 0.0735], ["Cd", "4e", 0.4113, 0.5891, 0.3638], ["B", "4e", 0.0251, 0.1858, 0.3461], ["B", "4e", 0.2748, 0.2178, -0.0123], ["B", "4e", 0.3558, 0.5718, 0.9839], ["B", "4e", 0.3765, 0.565, 0.7007], ["B", "4e", 0.4003, 0.1544, 0.5513], ["O", "4e", 0.07, 0.2415, 0.8836], ["O", "4e", 0.1619, 0.6667, 0.2866], ["O", "4e", 0.1802, 0.1372, 0.4466], ["O", "4e", 0.2748, 0.5462, 0.0815], ["O", "4e", 0.2811, 0.5457, 0.8017], ["O", "4e", 0.3275, 0.5279, 0.5452], ["O", "4e", 0.3057, 0.1477, 0.0033], ["O", "4e", 0.4298, 0.2319, 0.5656], ["O", "4e", 0.5024, 0.6246, 0.0487], ["O", "4e", 0.5067, 0.6226, 0.7608]], "relaxed_in": "r²SCAN", "starting_structure": "a measured one from the Crystallography Open Database"}, "ground_state": {"method": "r²SCAN", "program": "dft", "energy_above_hull_meV_per_atom": 2, "magnetic_order": "none"}, "run_times": {"this_property": ["r²SCAN single point with band energies, 7 runs (76 atoms, 10 k-points): from 21 s (bands at 1 k-point) to 4.2 min (bands at 320 k-points) on 16 vCPUs, summing to 10 min.", "BoltzTraP2, band interpolation and Boltzmann transport (76 atoms, 13 bands, 422 irreducible k-points): 20 s on 4 vCPUs (AMD EPYC).", "Together these used 2.7 vCPU-hours."]}}